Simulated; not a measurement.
{"formula": "MnSiTe3", "space_group": "R-3", "property": "band gap", "method": {"name": "HSE06, without phonons or spin–orbit coupling", "program": "dft", "known_error": "In our tests HSE06 and r²SCAN disagreed on which magnets are half-metals, as on Co₂MnSi and Co₂FeSi, and we have no test of one spin's gap against measurement."}, "notes": ["HSE06 exaggerates a metal's splitting of the spins, and can make a half-metal of one that really has no such gap, or no moments.", "The calculation keeps the crystal's symmetry, so it could miss a gap that needs orbitals or charges to order, or atoms to pair.", "The remaining notes are on the crystal's structure and ground state.", "r²SCAN+rVV10 can give a metal moments that are too large, or that the real one lacks, and can choose the wrong order."], "caution": "The crystal's structure or ground state is in some doubt; see the notes after the results.", "values": {"band_gap_eV": 0.0, "gap_of_one_spin_eV": 1.7}, "structure": {"cell": {"a": 6.856, "c": 20.711}, "sites": [["Mn", "6c", 0, 0, 0.1659], ["Si", "6c", 0, 0, 0.4446], ["Te", "18f", 0.0022, 0.3558, 0.414]], "relaxed_in": "r²SCAN+rVV10", "starting_structure": "a calculated one from the Alexandria database"}, "ground_state": {"method": "r²SCAN+rVV10", "program": "dft", "energy_above_hull_meV_per_atom": 0, "band_gap_eV": 0.0, "band_gap_with_spin_orbit_eV": 0.0, "magnetic_order": "ferromagnetic"}, "notes_on_the_results": {"notes": ["It is a half-metal in HSE06: the minority spin has a gap of 1.70 eV, with the Fermi level about 0.5 eV above the gap's lower edge.", "In r²SCAN+rVV10 it is a half-metal too.", "The remaining notes are on the crystal's structure and ground state.", "The Mn ions lie on a symmetry axis and, by a rough count from the net moment, may have their d level partly filled. Uniform strains that split it led to no clearly lower state, but no run started from a Jahn–Teller distortion that alternates from ion to ion. So r²SCAN+rVV10 could have missed a gap that needs such a distortion, or an order of the orbitals or charges."]}, "run_times": {"this_property": ["HSE06 single point with band energies (10 atoms, 4×4×4 k-mesh, bands at 12 k-points, spin-polarised): 1.8 min on 16 vCPUs (AMD EPYC).", "HSE06 single point with band energies (10 atoms, 4×4×4 k-mesh, bands at 12 k-points, spin-polarised): 68 s on 32 vCPUs (AMD EPYC).", "PBEsol+U single point, 2 runs (10 atoms, 16 k-points, spin-polarised): 7 to 8 s each on 4 vCPUs (AMD EPYC).", "PBEsol+U search for the lowest filling of the orbitals (10 atoms, 16 k-points, spin-polarised, light settings): 5 s on 4 vCPUs (AMD EPYC).", "Together these used 66 vCPU-minutes."]}}